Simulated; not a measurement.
{"formula": "Y3Co2Ge4", "space_group": "C2/m", "property": "magnetic moments under pressure", "method": {"name": "r²SCAN, from cells of slightly less and more volume with the shape and atoms relaxed, at 0 K", "program": "dft", "known_error": "In our tests of r²SCAN on three strongly magnetic metals, the net moment's fall with pressure was within 12% of the measured one in two of them, but three times too small in YFe₂, and in 29 crystals whose d ln m/d ln V was 1 or more, another meta-GGA found no magnetic order in half, and typically differed by a factor of two in the rest."}, "notes": ["The remaining notes are on the crystal's structure and ground state.", "r²SCAN puts the magnetic metals Cr, Fe and Co too low in energy beside many of their compounds, so one that has been made can seem unstable, most of all where that element is among its competing phases.", "r²SCAN can give a metal moments that are too large, or that the real one lacks, and can choose the wrong order."], "structure": {"cell": {"a": 10.63, "b": 4.159, "c": 8.05, "beta": 107.89}, "sites": [["Y", "2a", 0, 0, 0], ["Y", "4i", 0.3753, 0, 0.3081], ["Co", "4i", 0.3111, 0, 0.6339], ["Ge", "4i", 0.098, 0, 0.4007], ["Ge", "4i", 0.29, 0, 0.9206]], "relaxed_in": "r²SCAN", "starting_structure": "a calculated one from the Materials Project"}, "values": {"log_moment_slope_with_log_volume": 1.92, "hydrostatic_bulk_modulus_GPa": 96.9}, "ground_state": {"method": "r²SCAN", "program": "dft", "energy_above_hull_meV_per_atom": 19, "magnetic_order": "antiferromagnetic"}, "notes_on_the_results": {"notes": ["With 2% less and more volume (steps of 0.02 in ln V), and the shape and atoms relaxed, in the same magnetic order, the pressure changes by +2.03 and −1.85 GPa, which is a bulk modulus of 96.9 GPa. Each 1% of volume changes a by 0.40%, b by 0.26% and c by 0.35%, and the angles too.", "The integral of the spin density's size, which is 0.36 μB per atom, changes by −3.94% when squeezed and by +3.75% when stretched, so d ln m/d ln V is 1.92."]}, "run_times": {"this_property": ["r²SCAN relaxation in a fixed cell, 9 runs (18 atoms, 270 k-points, spin-polarised): from 78 s (2 steps) to 2.2 min (3 steps) on 16 vCPUs, summing to 16 min."]}}